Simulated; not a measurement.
{"formula": "CuZrTiO5", "space_group": "P2_12_12_1", "property": "band gap and magnetic moments under pressure", "method": {"name": "r²SCAN, from cells of slightly less and more volume with the shape and atoms relaxed, at 0 K", "program": "dft", "known_error": "In our tests of r²SCAN on nine mostly stiff crystals without moments, the gap's dE/d ln V was on average 1.0 eV from the measured one and its dE/dP 7 meV per GPa, though a soft crystal's error per GPa can be many times that, and those tests say nothing of a magnet's slopes."}, "notes": ["The remaining notes are on the crystal's structure and ground state.", "r²SCAN can choose the wrong magnetic order, or give one to a crystal that really has none."], "caution": "Some of these results are doubtful; see the notes after them.", "structure": {"cell": {"a": 3.591, "b": 6.725, "c": 14.679}, "sites": [["Cu", "4a", 0.0011, 0.0911, 0.2544], ["Zr", "4a", 0.0859, 0.1691, 0.9037], ["Ti", "4a", 0.1048, 0.6509, 0.9249], ["O", "4a", 0.0803, 0.3363, 0.1899], ["O", "4a", 0.0904, 0.3835, 0.016], ["O", "4a", 0.1047, 0.8488, 0.0376], ["O", "4a", 0.1152, 0.447, 0.8401], ["O", "4a", 0.1188, 0.8714, 0.851]], "relaxed_in": "r²SCAN", "starting_structure": "a measured one from the Crystallography Open Database"}, "values": {"gap_slope_with_pressure_meV_per_GPa": 0.2, "gap_slope_with_log_volume_eV": -0.03, "least_direct_gap_slope_with_log_volume_eV": -0.45, "log_moment_slope_with_log_volume": 0.07, "hydrostatic_bulk_modulus_GPa": 154}, "ground_state": {"method": "r²SCAN", "program": "dft", "energy_above_hull_meV_per_atom": 28, "band_gap_eV": 1.53, "magnetic_order": "antiferromagnetic"}, "notes_on_the_results": {"notes": ["With 2% less and more volume (steps of 0.02 in ln V), and the shape and atoms relaxed, in the same magnetic order, the pressure changes by +3.30 and −2.84 GPa, which is a bulk modulus of 154 GPa. Each 1% of volume changes a by 0.22%, b by 0.31% and c by 0.48%.", "The r²SCAN gap changes by −2 meV when squeezed and by −3 meV when stretched, so dE/d ln V is −0.03 eV and dE/dP is 0.2 meV per GPa. The two sides differ, so that slope is rough.", "The least direct gap changes by +7 meV when squeezed and by −11 meV when stretched, so its dE/d ln V is −0.45 eV and its dE/dP is 2.9 meV per GPa.", "The integral of the spin density's size, which is 0.12 μB per atom, changes by −0.19% when squeezed and by +0.08% when stretched, so d ln m/d ln V is 0.07.", "A slope of under 1 eV in the volume is within the method's error, so even its sign is unsure.", "The remaining notes are on the crystal's structure and ground state.", "Without a U, the gap in r²SCAN of a compound with moments on an open d shell can be several times too narrow."]}, "run_times": {"this_property": ["r²SCAN relaxation in a fixed cell, 8 runs (32 atoms, 112 k-points, spin-polarised): from 2.4 min (4 steps) to 4.5 min (6 steps) on 16 vCPUs (AMD EPYC), summing to 27 min.", "r²SCAN single point with band energies, 3 runs (32 atoms, 112 k-points, bands at 46 k-points, spin-polarised): 77 to 94 s each on 16 vCPUs (AMD EPYC), summing to 4.2 min.", "Together these used 8.4 vCPU-hours."]}}